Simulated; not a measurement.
{"formula": "MgNi3C", "space_group": "Pm-3m", "property": "the elastic constants, and the bulk, shear and Young's moduli, in a hybrid", "method": {"name": "small strains in a hybrid, starting from the crystal as relaxed in r²SCANh", "program": "dft", "run_in": "r²SCANh", "in_general": "The crystal is strained slightly along each independent direction, in the hybrid that relaxed it and its own magnetic order. Each cell's atoms are relaxed on a coarse k-mesh, and r²SCAN's change of stress on a fine one corrects for that, except in a magnetic or correlated insulator, or where a strain nearly closes r²SCAN's gap. The moduli are Hill's means at 0 K. The DFT code relaxes the crystal and each strained cell's atoms, and gives the stresses. Our own scripts combine them and fit the constants.", "caveats": ["Those differ slightly, which adds to the error of any difference between the runs, and can by itself fail a check."]}, "caution": "Some of these results are doubtful; see the notes after them.", "values": {"bulk_modulus_in_GPa": null, "shear_modulus_in_GPa": null, "Young's_modulus_in_GPa": null}, "structure": {"cell": {"a": 3.77}, "sites": [["Mg", "1a", 0, 0, 0], ["Ni", "3c", 0, 0.5, 0.5], ["C", "1b", 0.5, 0.5, 0.5]], "relaxed_in": "r²SCANh", "starting_structure": "a calculated one from the Materials Project"}, "notes_on_the_results": {"notes": ["There are no reliable elastic constants in r²SCANh. A strained cell lies 11.5 meV per atom lower than it would if its stress were linear in the strain, so the stresses give no reliable elastic constants. That can happen where a strain lets an open shell's orbitals or spins settle into another state, or where the crystal is near an instability.", "A linear fit to the stresses all the same gives, in GPa, C₁₁ = 240, C₁₂ = 129, C₄₄ = 54.7 (atoms relaxed under strains of about 2%). Hill's mean of those gives a bulk modulus of 166 GPa and a shear modulus of 54.9 GPa. These numbers may be far off, and don't count as results."]}, "run_times": {"this_calculation": ["r²SCAN relaxation in a fixed cell for the elastic constants, 4 runs (5 atoms, 18×18×18 k-mesh, spin-polarised, 1 step): 18 to 61 s each on 16 vCPUs, summing to 2.7 min.", "r²SCANh relaxation in a fixed cell for the elastic constants, 3 runs (5 atoms, 256 k-points, spin-polarised, 1 step): 49 s to 2.1 min each on 16 vCPUs (AMD EPYC), summing to 4.9 min.", "r²SCAN single point for the elastic constants, 10 runs (5 atoms, spin-polarised): from 4 s (256 k-points) to 12 s (500 k-points) on 4 vCPUs, summing to 80 s.", "r²SCAN single point for the elastic constants, 2 runs (5 atoms, 18×18×18 k-mesh, spin-polarised): 39 to 41 s each on 4 vCPUs (AMD EPYC).", "r²SCAN single point for the elastic constants, 4 runs (5 atoms, 18×18×18 k-mesh, spin-polarised): 45 to 98 s each on 16 vCPUs (AMD EPYC), summing to 4.6 min.", "r²SCANh single point for the elastic constants, 2 runs (5 atoms, 500 k-points, spin-polarised): 4.7 to 5.2 min each on 16 vCPUs (AMD EPYC).", "Together these used 6.1 vCPU-hours."]}}